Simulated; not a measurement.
{"formula": "Rb2Tl3NpO6", "space_group": "C2/m", "property": "refractive index and optical absorption", "method": {"name": "r²SCAN by independent particles, moved to HSE06's gap, without excitons, local fields, phonons or spin–orbit coupling", "program": "dft", "known_error": "In our tests on 54 crystals with direct gaps over 1.2 eV, it missed the refractive index measured below the gap by 3% on average, while Abbe numbers were about a quarter too high, and absorption near the edge was often only half the measured."}, "notes": ["The onsets share the error of HSE06's gap. In our three tests on gaps that end in an empty f level, HSE06 without spin–orbit coupling lay 0 to 1.1 eV above the measured optical gap.", "The remaining notes are on the crystal's structure and ground state.", "Where empty 5f levels set the gap, that in r²SCAN can be far narrower than a hybrid functional's, and we haven't tested it against measurement.", "With spin–orbit coupling a gap in r²SCAN is usually too narrow, so it needn't be nearer the real one than the gap without."], "caution": "Some of these results are doubtful; see the notes after them.", "values": {"refractive_index_at_long_wavelengths": 2.13, "electronic_permittivity": 4.52, "refractive_index_at_589_nm": 2.22, "refractive_index_at_589_nm_by_polarisation": {"at 7° from a": 2.18, "along b": 2.21, "nearly perpendicular to the ab plane": 2.27}, "birefringence_at_long_wavelengths": 0.086, "birefringence_at_589_nm": 0.093, "abbe_number": null, "onset_of_direct_absorption_at_1_per_μm_eV": 3.18, "onset_above_band_gap_eV": 0.93, "onset_of_direct_absorption_at_10_per_μm_eV": 4.1, "direct_absorption_at_589_nm_per_μm": 0, "efficiency_of_an_ideal_solar_cell_0.5_μm_thick_by_direct_absorption_percent": 3.6}, "structure": {"cell": {"a": 6.763, "b": 12.078, "c": 6.382, "beta": 108.83}, "sites": [["Rb", "4g", 0, 0.172, 0], ["Tl", "2c", 0, 0, 0.5], ["Tl", "4h", 0, 0.3515, 0.5], ["Np", "2b", 0, 0.5, 0], ["O", "4i", 0.3284, 0, 0.2379], ["O", "8j", 0.185, 0.3858, 0.1765]], "relaxed_in": "r²SCAN", "starting_structure": "a calculated one from the Alexandria database"}, "ground_state": {"method": "r²SCAN", "program": "dft", "energy_above_hull_meV_per_atom": 67, "magnetic_order": "none"}, "notes_on_the_results": {"notes": ["Every transition is moved up by 1.32 eV, which makes the least direct gap 2.27 eV, as in HSE06. The band gap in HSE06 is 2.25 eV, and without phonons nothing is absorbed between the two.", "The transition across r²SCAN's least direct gap, at Γ, is forbidden or nearly so: its Kane energy 2|p|²/m is under 0.01 eV. The first transition at that point whose mean Kane energy is 1 eV or more lies 2.96 eV higher.", "Direct absorption that is under 1 per μm, but can still matter in a thick piece, begins at the least direct gap of 2.27 eV.", "Some polarisation reaches 1 per μm at 3.08 eV, and at 3.33 eV all of them do, a spread of 0.25 eV. The first polarisation lies at 54° from c and the last along b, 90° apart.", "Up to 9 eV, the mean ε₂, smoothed by 0.1 eV, has peaks of 4.1 at 4.4 eV, 4.4 at 5.1 eV, 4.8 at 5.7 eV and 5.6 at 7.3 eV.", "The mean index rises by 0.0838 from 656 to 486 nm, for an Abbe number of 14.6, which doesn't count, since the crystal absorbs at or near those wavelengths.", "Sunlight (AM1.5G) offers 9.8 mA/cm² above the band gap of 2.25 eV, of which a film 500 nm thick on a mirror, with no reflection at its front, absorbs 2.1. With only the radiative loss of a perfect absorber with that gap, a film's efficiency would be 3.6%. That is as uncertain as the absorption near the edge.", "The shift exceeds the gap that it corrects, so the strength of the absorption near the edge is uncertain. With an empty 5f shell, the real absorption can begin far under HSE06's gap. UO₃'s begins about 1 eV under it (Wei et al., Chem. Sci. 16, 6744, 2025), and uranyl salts absorb from 2.5 eV (Skrodzki et al., Sci. Rep. 8, 11629, 2018), though our HSE06 gives UO₂F₂ a gap of 5.0 eV. If p, d or f levels of Tl and Np form a band edge, spin–orbit coupling mixes them, which can brighten a weak or forbidden transition, though not one that parity forbids, and can shrink the spread between polarisations. r²SCAN misplaces the f levels of Np, so the transitions from or to them are unreliable.", "Spin–orbit coupling, which is left out, narrows the least direct gap by 0.23 eV, and may move the onsets by as much. The absorption at 589 nm could then be much stronger."]}, "run_times": {"this_property": ["HSE06 single point with band energies (12 atoms, 80 k-points, bands at 3 k-points): 1.8 min on 16 vCPUs (AMD EPYC).", "r²SCAN single point with independent-particle optics, 2 runs (12 atoms, 135 k-points): 67 s (1 k-point for the optics, 30 empty bands) and 22 min (60 empty bands, k·p interpolation between the k-points) on 4 vCPUs (Intel Xeon).", "Together these used 2.0 vCPU-hours."]}}